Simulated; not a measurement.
{"formula": "Ba2CuZnO4", "space_group": "P4/mmm", "property": "electric field gradients and quadrupole couplings", "method": {"name": "r²SCAN+U (U = 3 eV on Cu)", "program": "dft", "known_error": "In our tests on 74 crystals, none a known magnet or with a U, 83 quadrupole couplings lay typically 10% from the measured ones, but small ones can be far off, and in four salts with nearly degenerate d orbitals Fe's Mössbauer splittings were mostly 1.6 to 3 times too large."}, "notes": ["The gradients are for atoms at rest. Vzz is the tensor's principal value of largest size. A coupling is the size of eQVzz/h, for the isotope's tabulated quadrupole moment Q (Stone, IAEA, INDC(NDS)-0833, 2021). A site's number counts its element's sites in the structure's order.", "The gradients are those of the magnetic state, whose order, uneven filling of the orbitals or slight distortion can give a site a gradient or an asymmetry that the structure's symmetry forbids. Where it makes a site's atoms differ, the largest is given. An NQR line leaves out the hyperfine field of that order, which would split it.", "The remaining notes are on the crystal's structure and ground state.", "In our tests on ten oxides and oxychlorides of divalent Cu, the gap in r²SCAN with a U missed measured ones by 0.4 eV on average, and was from 1.0 too narrow to 0.4 too wide.", "r²SCAN+U can choose the wrong magnetic order, or give one to a crystal that really has none."], "caution": "The crystal's structure or ground state is in some doubt; see the notes after the results.", "values": {"sites": {"Ba": {"Vzz_1e21_V_per_m2": 3.93, "asymmetry": 0.0, "isotope": "137Ba", "quadrupole_coupling_size_MHz": 22.4, "highest_NQR_line_MHz": 11.2}, "Cu": {"Vzz_1e21_V_per_m2": -5.6, "asymmetry": 0.0, "Vzz_axis": "along c", "isotope": "63Cu", "quadrupole_coupling_size_MHz": 29.8, "highest_NQR_line_MHz": 14.9}, "Zn": {"Vzz_1e21_V_per_m2": -21.2, "asymmetry": 0.0, "isotope": "67Zn", "quadrupole_coupling_size_MHz": 62.6, "highest_NQR_line_MHz": 18.8}, "O1": {"Vzz_1e21_V_per_m2": 10.9, "asymmetry": 0.42, "isotope": "17O", "quadrupole_coupling_size_MHz": 6.76, "highest_NQR_line_MHz": 1.96}, "O2": {"Vzz_1e21_V_per_m2": 7.95, "asymmetry": 0.0, "isotope": "17O", "quadrupole_coupling_size_MHz": 4.92, "highest_NQR_line_MHz": 1.48}}}, "structure": {"cell": {"a": 3.897, "c": 9.233}, "sites": [["Ba", "2g", 0, 0, 0.2034], ["Cu", "1c", 0.5, 0.5, 0], ["Zn", "1d", 0.5, 0.5, 0.5], ["O", "2f", 0, 0.5, 0], ["O", "2h", 0.5, 0.5, 0.311]], "relaxed_in": "r²SCAN+U (U = 3 eV on Cu)", "starting_structure": "a calculated one from the Alexandria database"}, "ground_state": {"method": "r²SCAN+U", "program": "dft", "energy_above_hull_meV_per_atom": 78, "magnetic_order": "antiferromagnetic"}, "notes_on_the_results": {"notes": ["By Löwdin's projections, Cu's d orbitals hold 9.34 electrons, and dxy + dx²−y² − (dxz + dyz)/2 − dz² is −0.53, with z along the axis of Vzz. These counts move charge from anions to cations, so they compare only between sites with like neighbours, and to about 0.03 electron. A positive imbalance makes Vzz more positive, but uneven p orbitals, which aren't counted, often outweigh it.", "The remaining notes are on the crystal's structure and ground state.", "The electrons with a U may settle in several states, and this is the lowest that a search found in this cell."]}, "run_times": {"this_property": ["r²SCAN+U single point with electric field gradients (16 atoms, 147 k-points, spin-polarised): 51 s on 4 vCPUs (AMD EPYC).", "r²SCAN+U single point (16 atoms, 147 k-points, spin-polarised): 65 s on 4 vCPUs (AMD EPYC).", "Together these used 7.7 vCPU-minutes."]}}